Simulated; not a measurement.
{"title": "SiH₂(g) → SiH₂*, at the two atoms of one dimer (bare Ge and bare Ge) on Si(001)-2×1", "sort": "addition to dangling bonds", "process": "epitaxy on Si from the vapour, or its doping, pretreatment or contamination", "equation": "SiH₂(g) → SiH₂*", "surface": "Si(001)-2×1: rows of dimers, eight to a cell. It is clean. The site is the two atoms of one dimer (Ge and Ge), which are bare. In the equation, * marks a group on the surface.", "molecules": ["silylene"], "series": [{"series": "addition to dangling bonds, as the site's atoms change (reaction: SiH₂(g) → SiH₂*; crystal: Si; face: (001)-2×1; cover of the other sites: none; site: the two atoms of one dimer)", "what_changes": "the site's atoms", "here": "at the two atoms of one dimer (bare Ge and bare Ge)"}, {"series": "addition to dangling bonds, as the reaction changes (crystal: Si; face: (001)-2×1; cover of the other sites: none; at the two atoms of one dimer (bare Ge and bare Ge))", "what_changes": "the reaction", "here": "SiH₂(g) → SiH₂*"}, {"series": "addition to dangling bonds, as the cover of the other sites changes (reaction: SiH₂(g) → SiH₂*; crystal: Si; face: (001)-2×1; at the two atoms of one dimer (bare Ge and bare Ge))", "what_changes": "the cover of the other sites", "here": "none"}, {"series": "addition to dangling bonds, as the site changes (reaction: SiH₂(g) → SiH₂*; crystal: Si; face: (001)-2×1; cover of the other sites: none; site's atoms: Ge and Ge)", "what_changes": "the site", "here": "at the two atoms of one dimer (bare Ge and bare Ge)"}], "method": {"slab": "The slab has 7 atomic layers, and was built at the bulk's r²SCAN+rVV10 lattice constants. Its lowest two layers are held, as is the underside's ending of H. The top's reconstruction and cover were chosen, and weren't tested against others. For this record DFT relaxed all but the 64 held atoms of the slab's 144 (Ge₂Si₁₁₀H₃₂), in a periodic cell of 15.37 by 15.37 Å at 90° (2.36 nm²) that is 27.5 Å high.", "dft": "Plane-wave PAW DFT in our DFT code, with a cutoff of 510 eV (around which the plane waves fade out), the single k-point (0.25, 0.25), Gaussian smearing of 0.02 eV and a dipole correction. Each gas is one molecule in a box, at the same cutoff. Structures were converged on r²SCAN+rVV10's own forces, to 0.03 eV/Å unless a doubt says otherwise, by our optimiser, in which a learned potential only chooses the next point. Each energy is then a single point with a search for lower electronic states, magnetic ones included. The values in HSE06-D3(BJ), rev-vdW-DF2 and RPBE are such single points on r²SCAN+rVV10's structures, and not those methods' own minima or saddles. RPBE has no dispersion term, so can put a state that dispersion binds, as it does a large adsorbed molecule, far too high.", "search": "Paths were searched with the potential PET-MAD (PET-MAD-S 1.6, learned from r²SCAN without spin), with D3(BJ) added. From 1 choice of reacting atoms it relaxed 100 poses with the bonds half made, tried to climb from 8 of them to saddles, and drove the bonds from 10 other starts, and found 11 paths, repeats included. One of the lowest paths was then tried in DFT. A lower path, or another reaction altogether, may exist. Any barrier between the gas and the path's start wasn't searched for in DFT.", "zero_point_terms": "They are harmonic, from the vibrations of 9 atoms at and around the reacting bonds, with all the others held. Each is for r²SCAN+rVV10's own states, and needn't suit a method whose value is between others."}, "known_errors": ["This sort of step missed our check against measurements. Against the measured activation energy of acetylene's sticking on Si(001), with zero-point terms added and the lowest of our mechanisms, r²SCAN+rVV10 was 0.50 eV too low (311% of its size). On the same structures the error was 0.48 eV (302%) in HSE06-D3(BJ), 0.41 eV (255%) in rev-vdW-DF2, 0.01 eV (6%) in RPBE. An apparent activation energy of sticking is only a rough measure of the saddle's energy from the gas.", "In 94 random steps of this kind, a second search with two to four times the tries found a path more than 0.1 eV lower, or one with no barrier, in 6, where barriers averaged 1.0 eV. Six slower ones hadn't ended, and neither search can find a mechanism that wasn't among its routes.", "On our structures, mostly of non-metals, VASP's single points repeated 133 of r²SCAN+rVV10's barriers to 0.008 eV on average (1% of their mean size), and 159 reaction energies to 0.012 eV (1%). A finer k-mesh moved such values by under 0.01 eV on average (under 1%), and by 0.17 eV at most.", "Energies are electronic ones, extrapolated to no smearing, with no zero-point, thermal or entropy terms and no spin–orbit coupling. They hold for this slab and coverage, and the slab's size wasn't varied for this case."], "doubts": ["Some of these results are doubtful; see the notes after them."], "reacting_bonds": {"site_and_mechanism": "the Si atom bridges the two sites", "bonds_to_form": ["Si145–Ge11", "Si145–Ge12"]}, "outcome": "No barrier was found along this path. DFT followed it downhill to the reacted state. It starts 0.32 eV below the reactants apart, with the gas's nearest atom 3.9 Å from one of the surface's.", "values": [{"quantity": "barrier from the path's start to its end", "definition": "No saddle was found, in r²SCAN+rVV10. The other methods didn't test that.", "eV": {"r²SCAN+rVV10": 0.0}}, {"quantity": "reaction energy", "definition": "The energy of the path's end less that of the reactants apart. It's negative where the step releases energy. The product is the minimum in which this path ends, and may not be the lowest.", "eV": {"r²SCAN+rVV10": -3.27, "HSE06-D3(BJ)": -3.2, "rev-vdW-DF2": -2.79, "RPBE": -2.42}, "agreement": "The slab's 3 methods with dispersion agree on the sign, and span 0.48 eV, or 15% of r²SCAN+rVV10's value. RPBE, without dispersion, has the same sign as r²SCAN+rVV10.", "zero_point_term_to_add_eV": {"r²SCAN+rVV10": 0.16}}], "notes": ["HSE06-D3(BJ)'s values are less sure, since the program warned of the surface before the step and the path's end (dispersion reference change)."], "states": {"about": "All of these are r²SCAN+rVV10's, unless a key names another method. An atom's number is its place in the cell, and a bonded neighbour is any atom within about 1.3 times the sum of the covalent radii, which at a saddle can be a mere contact. Energies count from the surface before the step, with any arriving gas far away. Stiff vibrations are the harmonic ones above 1300 cm⁻¹, of the atoms around the reacting bonds alone. Bader's charges are left out where their basins were doubtful, and on a slab with covalent bonds between like atoms, where their signs can mislead. Löwdin's are on another scale, and are too positive by the electrons that their orbitals miss, as their mean shows. A slab's gap and edges are those of the whole thin slab at its k-points, surface states and underside included, so they aren't the material's own. Those points omit Γ, so they can overstate even the slab's gap, and serve only to compare states. Where a molecule has no bound empty level, its LUMO is a state of its box. The dipole is the whole cell's, and is positive where its positive end is on top.", "in_order": [{"state": "the surface before the step", "is": "a minimum", "bonded_neighbours_Å": {"Ge11": "Si23 2.38, Si27 2.38, Ge12 2.52", "Ge12": "Si28 2.47, Si24 2.47, Ge11 2.52"}, "loewdin_charges_e": {"Ge11": 0.19, "Ge12": -0.13, "mean of all atoms": 0.04}, "gap_eV": {"r²SCAN+rVV10": 0.61, "HSE06-D3(BJ)": 0.98}, "band_edges_from_the_vacuum_eV": {"r²SCAN+rVV10": {"highest_filled": -5.32, "lowest_empty": -4.72}, "HSE06-D3(BJ)": {"highest_filled": -5.48, "lowest_empty": -4.5}}, "dipole_e_Å": -0.29}, {"state": "the arriving gas", "is": "a molecule of SiH₂", "stiff_vibrations_per_cm": [2040, 2044], "bonded_neighbours_Å": {"Si145": "H147 1.52, H146 1.52"}, "loewdin_charges_e": {"Si145": 0.29, "mean of all atoms": 0.05}, "homo_lumo_gap_eV": {"r²SCAN+rVV10": 2.58, "HSE06-D3(BJ)": 3.01}}, {"state": "the path's start", "is": "no minimum, but the point from which DFT's free relaxation began, as the potential's search placed it", "energy_eV": -0.32, "lengths_Å": {"Si145–Ge11": 4.19, "Si145–Ge12": 3.86}}, {"state": "the path's end", "is": "a minimum", "energy_eV": -3.27, "lengths_Å": {"Si145–Ge11": 2.34, "Si145–Ge12": 2.36}, "stiff_vibrations_per_cm": [2203, 2233], "bonded_neighbours_Å": {"Ge11": "Si145 2.34, Si27 2.38, Si23 2.38, Ge12 2.70", "Ge12": "Si145 2.36, Si24 2.37, Si28 2.37, Ge11 2.70", "Si145": "H147 1.48, H146 1.48, Ge11 2.34, Ge12 2.36"}, "loewdin_charges_e": {"Ge11": -0.1, "Ge12": -0.13, "Si145": 0.43, "mean of all atoms": 0.04}, "gap_eV": {"r²SCAN+rVV10": 0.55, "HSE06-D3(BJ)": 0.91}, "dipole_e_Å": -0.13}]}, "structures": {"about": "Positions in Å of the reacting groups and the atoms that hold them, with the vacuum along +z. The slab is periodic in its plane, so two bonded atoms may be printed a cell apart. The minima and saddles are r²SCAN+rVV10's.", "the path's start": "Ge11 8.57 7.69 14.72; Ge12 10.97 7.67 15.50; Si23 7.76 5.64 13.81; Si24 11.44 5.87 13.85; Si27 7.76 9.73 13.81; Si28 11.43 9.49 13.87; Si145 9.09 7.36 18.86; H146 9.41 5.89 19.03; H147 10.23 7.80 19.77", "the path's end": "Ge11 8.23 7.69 14.95; Ge12 10.93 7.69 15.05; Si23 7.81 5.64 13.80; Si24 11.43 5.76 13.76; Si27 7.81 9.73 13.80; Si28 11.42 9.62 13.76; Si145 9.49 7.68 16.92; H146 9.54 6.43 17.71; H147 9.54 8.90 17.76"}, "notes_on_the_results": {"doubts": ["The single point of the arriving gas has a force of 0.24 eV/Å, where the run that made its structure had 0.01."]}, "run_times": ["relaxations with the learned potential PET-MAD and D3(BJ) (144 atoms): 112 s on 8 vCPUs (AMD EPYC).", "r²SCAN+rVV10 relaxation in our DFT code, with the learned potential PET-MAD choosing the steps, 3 runs (144 atoms): 55 to 126 s each on 16 vCPUs (AMD EPYC).", "r²SCAN+rVV10 single point in our DFT code, with a search for lower electronic states, 5 runs (144 to 147 atoms): 121 to 460 s each on 16 vCPUs (AMD EPYC).", "search for the step's paths with the learned potential PET-MAD and D3(BJ) (147 atoms): 1,986 s on 16 vCPUs (AMD EPYC).", "r²SCAN+rVV10 relaxation of a molecule in our DFT code, with the learned potential PET-MAD choosing the steps (3 atoms): 16 s on 8 vCPUs (AMD EPYC).", "r²SCAN+rVV10 single point of a molecule in our DFT code, with a search for lower electronic states (3 atoms): 55 s on 8 vCPUs (AMD EPYC).", "r²SCAN+rVV10 search for saddles and their ends in our DFT code, with the learned potential PET-MAD choosing the steps (147 atoms): 216 s on 16 vCPUs (AMD EPYC).", "rev-vdW-DF2 single point of a molecule in our DFT code, with a search for lower electronic states (3 atoms): 14 s on 8 vCPUs (AMD EPYC).", "RPBE single point of a molecule in our DFT code, with a search for lower electronic states (3 atoms): 8 s on 8 vCPUs (AMD EPYC).", "HSE06-D3(BJ) single point of a molecule in our DFT code, with a search for lower electronic states (3 atoms): 20 s on 8 vCPUs (AMD EPYC).", "rev-vdW-DF2 single point in our DFT code, with a search for lower electronic states, 2 runs (144 to 147 atoms): 60 to 84 s each on 16 vCPUs (AMD EPYC).", "RPBE single point in our DFT code, with a search for lower electronic states, 2 runs (144 to 147 atoms): 62 to 75 s each on 16 vCPUs (AMD EPYC).", "HSE06-D3(BJ) single point in our DFT code, with a search for lower electronic states, 2 runs (144 to 147 atoms): 23 to 25 s each on one H200.", "r²SCAN+rVV10 force constants by finite differences in our DFT code, 2 runs (144 to 147 atoms): 476 to 1,087 s each on 16 vCPUs (AMD EPYC).", "r²SCAN+rVV10 force constants by finite differences in our DFT code (3 atoms): 43 s on 8 vCPUs (AMD EPYC)."]}